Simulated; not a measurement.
{"formula": "C11H8N2S", "space_group": "P2_1", "property": "band gap", "method": {"name": "HSE06, without phonons or spin–orbit coupling, but for the values that name the coupling", "program": "dft", "known_error": ""}, "values": {"band_gap_eV": 3.7, "gap_type": "direct", "valence_top_at": "Γ", "conduction_bottom_at": "Γ", "least_direct_gap_eV": 3.7, "band_gap_with_spin_orbit_eV": 3.7}, "structure": {"cell": {"a": 6.413, "b": 7.045, "c": 10.271, "beta": 105.92}, "sites": [["C", "2a", 0.0027, 0, 0.0021], ["C", "2a", 0.0059, 0.9775, 0.698], ["C", "2a", 0.0449, 0.9829, 0.1411], ["C", "2a", 0.1647, 0.9386, 0.9452], ["C", "2a", 0.2084, 0.4303, 0.3247], ["C", "2a", 0.2213, 0.6106, 0.5159], ["C", "2a", 0.2429, 0.9092, 0.2214], ["C", "2a", 0.338, 0.5083, 0.447], ["C", "2a", 0.366, 0.8678, 0.0239], ["C", "2a", 0.4052, 0.8531, 0.1648], ["C", "2a", 0.4827, 0.827, 0.928], ["H", "2a", 0.0774, 0.5273, 0.8102], ["H", "2a", 0.1481, 0.5583, 0.0596], ["H", "2a", 0.27, 0.343, 0.2571], ["H", "2a", 0.2659, 0.8949, 0.3293], ["H", "2a", 0.2786, 0.682, 0.6125], ["H", "2a", 0.3559, 0.2694, 0.0544], ["H", "2a", 0.4424, 0.298, 0.7724], ["H", "2a", 0.5116, 0.4882, 0.4823], ["N", "2a", 0.1729, 0.9345, 0.8131], ["N", "2a", 0.3676, 0.8664, 0.8034], ["S", "2a", 0.0491, 0.1177, 0.5697]], "relaxed_in": "r²SCAN+rVV10", "starting_structure": "a measured one from the Crystallography Open Database"}, "ground_state": {"method": "r²SCAN+rVV10", "program": "dft", "energy_above_hull_meV_per_atom": 269, "band_gap_eV": 2.98, "magnetic_order": "none"}, "notes_on_the_results": {"notes": ["Spin–orbit coupling doesn't change the gap in r²SCAN on this structure, and so is taken not to change HSE06's.", "The remaining notes are on the crystal's structure and ground state.", "Its volume ends 5% smaller than in the measured structure from which it began. The calculation leaves out thermal and zero-point expansion."]}, "run_times": {"this_property": ["HSE06 single point with band energies (44 atoms, 24 k-points, bands at 4 k-points): 37 s on 16 vCPUs (AMD EPYC).", "r²SCAN single point (44 atoms, 24 k-points): 19 s on 4 vCPUs (AMD EPYC).", "r²SCAN single point (44 atoms, 90 k-points): 15 s on 16 vCPUs (AMD EPYC).", "r²SCAN single point with band energies, 2 runs (44 atoms, 24 k-points): 9 s (bands at 5 k-points) and 25 s (bands at 75 k-points) on 16 vCPUs (AMD EPYC).", "r²SCAN+SOC single point with band energies (44 atoms, 24 k-points, with a search for the band edges over many further k-points): 86 s on 16 vCPUs (AMD EPYC).", "Together these used 47 vCPU-minutes.", "Of these, the runs added for a study of the band edges with spin–orbit coupling (methods run: r²SCAN, r²SCAN+SOC) used 37 vCPU-minutes.", "A calculation may also rest on runs that weren't added for it."]}}